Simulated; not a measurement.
{"material": "amorphous SiO₂/largely crystalline HfO₂ with an oxide layer of 50% Al and 50% Na", "family": "dipole layers between amorphous silica and largely crystalline hafnia", "design": {"dopant": "Na", "codopant": "Al", "share": 50}, "added_cations_1e14_per_cm2": {"Al": 3.63, "Na": 3.63}, "method": "Learned potentials made this structure. NEP89 quenched the two films, and PET-MAD relaxed them, and then, with every mass set to 25 u, melted the middle of the stack at 5000 K, held it at 3200 K for 4.5 ps, cooled it to 1400 K in 9 ps and then to 100 K, and relaxed it. r²SCAN at 500 eV (PAW, Γ point, dipole correction) then relaxed it for up to 12 steps, towards 0.12 eV/Å. Atoms tagged 0 stayed where the potentials put them, and those tagged 2 moved as one body. The undoped stacks' and crystalline oxides' values were calculated beforehand in the DFT code, with the same PAW files. A threshold shift is the vacuum step of a blank, which is the same stack with a layer of HfO₂, less this stack's.", "check_against_measurements": "This method missed its check: for six elements, differences between mean shifts were 0.32 V off, where 0.25 was allowed and predicting no change gives 0.44. That supports a large change's direction, and not its size. The other quantities are unchecked. Measured with Al alone, in other stacks: +40 mV for each 10¹⁴/cm² (Suarez-Segovia et al., IEEE Electron Device Letters), and +0.12 V for 0.56 nm of its oxide (Zheng et al., IEEE Transactions on Electron Devices, 2022). No measured shift was compared for Na.", "limits": "There is no silicon channel, gate metal or fixed charge, and the layer was put at the interface by hand. The potentials have no explicit long-range electrostatics. PET-MAD's energies favour large dipoles more than r²SCAN's do, so it probably exaggerates differences between layers. The slab's free faces can set its gap. The melt's height is fixed by an assumed volume for each oxide, which the added thickness mostly repeats.", "note": "This is one small glass. Its step scatters from glass to glass by 0.6 to 1.2 V, depending on the layer, so only the mean of many is a prediction. A state's shares are as the DFT code divides it among the atoms, and another division would give other shares.", "zero_of_the_shifts": "The blank only adds HfO₂ to HfO₂, which should shift nothing, yet its vacuum step lies 0.26 ± 0.05 V from that of the stack with no layer, for an unknown cause. So the zero of these shifts is unsure by about that much, and those from the blank were mostly more negative than the measured ones.", "threshold_shift_of_all_cells_V": {"mean": -0.811, "standard_error": 0.077, "cells": 125, "mean_from_the_stack_with_no_layer": -0.545}, "r2SCAN": {"vacuum_step_hafnia_less_silica_eV": 0.369, "slab_gap_eV": 3.818, "highest_filled_state_shares": {"O": 0.95, "Si": 0.0, "Hf": 0.05, "Al": 0.0, "Na": 0.0}, "lowest_empty_state_shares": {"O": 0.67, "Si": 0.28, "Hf": 0.01, "Al": 0.02, "Na": 0.03}, "threshold_shift_V": -2.159, "largest_force_left_eV_per_angstrom": 0.073, "dopants": {"Al": {"effective_coordination_number": 3.69, "oxygen_bond_angstrom": 1.762, "share_of_its_oxygens_on_Si": 0.69, "share_of_its_oxygens_on_Hf": 0.31}, "Na": {"effective_coordination_number": 4.49, "oxygen_bond_angstrom": 2.436, "share_of_its_oxygens_on_Si": 0.39, "share_of_its_oxygens_on_Hf": 0.61}}, "Si_O_Si_bridges": 43, "oxygens_on_one_Si": 10, "O_O_bonds": 0}, "structure_from_the_learned_potentials": {"cell_angstrom": [10.5, 10.5, 28.0], "elements": "O O Si O Si O Si O O O O Si O Si O O Si O O O O O O Si O O O O Si O O O Si Si Si O O Si O O Si O Si O O Si Si O O Si O Si Si O Si Si O O O O O O O O O O O Si O O Si Si Hf O O Hf O Hf Hf O O O O O O Hf O Hf O O O O O Hf Hf O Hf Hf O O Hf Hf O O Hf Hf Hf O O Hf O Hf O O O O O O Hf Hf O O O Hf O Hf O O O O O O O O O O O O Hf O O O Hf Hf Al Al O O Na O Na Na O O Na O O Al O Al", "tags": "1110001100010010101011111100111101111010010011000101000010111001101101012222221122122222112122221221112112112121112222121212112111211111211211211111111111111111", "positions_angstrom": [[7.746, 2.906, 10.304], [3.43, 5.971, 9.735], [1.373, 7.844, 11.262], [10.055, 2.446, 9.053], [4.059, 4.326, 6.103], [10.076, 6.903, 7.894], [4.194, 7.058, 10.651], [0.175, 0.728, 12.703], [9.13, 8.247, 6.016], [6.52, 6.773, 7.858], [8.006, 0.011, 5.948], [7.75, 1.754, 13.97], [5.602, 4.932, 6.037], [1.937, 6.441, 5.795], [1.171, 7.266, 9.79], [5.473, 0.71, 6.685], [4.988, 4.594, 12.066], [7.048, 4.171, 8.09], [8.354, 7.083, 12.729], [9.766, 10.467, 7.801], [9.319, 0.43, 10.282], [5.274, 7.883, 9.768], [3.649, 1.215, 10.774], [3.903, 1.92, 9.306], [5.469, 2.209, 9.038], [8.848, 9.498, 12.263], [3.003, 5.303, 5.257], [2.064, 6.485, 7.42], [1.09, 1.173, 13.953], [5.712, 4.4, 13.49], [3.306, 3.354, 9.69], [4.744, 6.207, 11.931], [3.913, 1.186, 6.529], [7.737, 8.366, 11.997], [6.476, 3.427, 9.452], [6.205, 1.492, 13.528], [0.603, 6.853, 12.235], [9.46, 9.825, 6.311], [5.727, 4.298, 10.617], [7.665, 1.368, 8.142], [1.809, 9.397, 6.052], [7.687, 8.063, 10.304], [6.841, 5.403, 7.034], [6.835, 9.361, 8.061], [6.446, 8.971, 12.854], [0.449, 3.366, 10.025], [6.793, 7.977, 8.916], [0.389, 10.054, 5.527], [3.007, 0.001, 5.82], [2.824, 2.293, 11.767], [3.948, 2.685, 5.811], [2.808, 4.717, 8.976], [1.074, 7.456, 8.255], [0.328, 6.162, 5.49], [9.141, 1.09, 8.817], [9.542, 6.713, 6.368], [1.221, 0.059, 15.071], [3.537, 4.511, 7.584], [1.388, 2.534, 11.049], [8.122, 3.148, 14.792], [1.2, 4.506, 9.152], [3.166, 1.264, 7.975], [1.465, 8.93, 7.615], [9.931, 4.093, 11.09], [3.03, 8.008, 11.372], [2.218, 7.992, 5.29], [8.572, 2.076, 12.578], [8.545, 3.367, 11.622], [8.254, 5.712, 6.255], [0.813, 9.351, 11.207], [6.946, 0.243, 7.191], [10.045, 10.294, 11.585], [9.806, 8.88, 22.306], [2.803, 2.383, 20.737], [8.052, 4.787, 22.732], [8.055, 0.973, 21.217], [9.801, 2.385, 20.734], [4.554, 0.973, 21.22], [4.478, 5.18, 17.612], [8.061, 1.231, 19.032], [2.803, 7.63, 20.721], [1.055, 10.025, 22.738], [9.767, 9.216, 16.893], [8.058, 10.029, 22.738], [9.805, 5.103, 20.918], [6.305, 8.882, 22.31], [6.303, 10.357, 20.928], [1.056, 6.218, 21.2], [4.529, 3.732, 18.983], [6.494, 9.177, 16.914], [4.551, 10.028, 22.743], [1.033, 9.011, 18.724], [9.81, 7.631, 20.718], [2.805, 3.636, 22.319], [6.304, 3.639, 22.314], [8.052, 2.343, 22.69], [2.832, 2.518, 18.568], [9.803, 3.637, 22.316], [9.806, 10.357, 20.922], [8.102, 3.732, 18.603], [4.582, 10.383, 17.126], [7.879, 5.32, 17.296], [4.556, 2.341, 22.694], [2.788, 6.483, 17.127], [6.345, 7.96, 18.617], [1.055, 0.972, 21.216], [9.82, 2.585, 18.551], [1.073, 6.493, 19.089], [1.054, 7.582, 22.676], [9.813, 7.92, 18.571], [1.055, 4.781, 22.734], [1.105, 5.23, 17.516], [9.991, 3.98, 16.783], [4.607, 9.016, 18.708], [6.305, 5.104, 20.912], [8.057, 7.588, 22.672], [6.3, 2.384, 20.734], [2.806, 5.101, 20.92], [2.807, 7.932, 18.569], [8.055, 6.222, 21.198], [2.957, 1.271, 16.969], [4.556, 4.785, 22.734], [8.0, 6.508, 19.002], [2.804, 8.879, 22.308], [1.025, 3.755, 18.862], [8.094, 10.49, 17.314], [1.05, 2.338, 22.691], [4.477, 6.5, 19.137], [2.814, 9.254, 16.994], [4.853, 10.092, 15.037], [6.306, 7.634, 20.72], [9.795, 1.249, 17.064], [2.82, 4.01, 17.059], [4.561, 1.211, 19.013], [8.12, 4.661, 12.488], [9.838, 6.446, 17.164], [4.558, 7.588, 22.672], [6.101, 6.526, 17.216], [6.284, 2.579, 18.565], [2.804, 10.356, 20.925], [7.662, 5.821, 15.308], [6.315, 1.229, 17.068], [4.555, 6.22, 21.199], [1.097, 10.446, 17.143], [6.298, 10.283, 14.116], [9.67, 5.89, 12.674], [2.586, 1.458, 13.165], [3.668, 3.617, 12.213], [4.264, 2.254, 14.815], [6.132, 4.042, 17.041], [3.749, 9.888, 12.612], [9.523, 7.51, 15.162], [7.939, 0.348, 14.81], [8.107, 9.072, 18.846], [5.951, 7.544, 15.206], [10.116, 5.194, 14.182], [0.571, 2.578, 14.481], [9.932, 3.71, 15.052], [1.112, 1.212, 18.946], [7.316, 4.674, 14.103]]}, "structure_after_r2SCAN": {"cell_angstrom": [10.5, 10.5, 28.0], "elements": "O O Si O Si O Si O O O O Si O Si O O Si O O O O O O Si O O O O Si O O O Si Si Si O O Si O O Si O Si O O Si Si O O Si O Si Si O Si Si O O O O O O O O O O O Si O O Si Si Hf O O Hf O Hf Hf O O O O O O Hf O Hf O O O O O Hf Hf O Hf Hf O O Hf Hf O O Hf Hf Hf O O Hf O Hf O O O O O O Hf Hf O O O Hf O Hf O O O O O O O O O O O O Hf O O O Hf Hf Al Al O O Na O Na Na O O Na O O Al O Al", "tags": "1110001100010010101011111100111101111010010011000101000010111001101101012222221122122222112122221221112112112121112222121212112111211111211211211111111111111111", "positions_angstrom": [[7.743, 2.841, 10.229], [3.5, 5.977, 9.719], [1.442, 7.838, 11.204], [10.055, 2.446, 9.053], [4.059, 4.326, 6.103], [10.076, 6.903, 7.894], [4.237, 7.069, 10.673], [0.289, 0.68, 12.505], [9.13, 8.247, 6.016], [6.52, 6.773, 7.858], [8.006, 0.011, 5.948], [7.819, 1.632, 13.75], [5.602, 4.932, 6.037], [1.937, 6.441, 5.795], [1.223, 7.169, 9.768], [5.473, 0.71, 6.685], [4.976, 4.569, 12.048], [7.048, 4.171, 8.09], [8.503, 6.92, 12.47], [9.766, 10.467, 7.801], [9.275, 0.376, 10.243], [5.326, 7.883, 9.793], [3.603, 1.228, 10.716], [3.89, 1.936, 9.29], [5.448, 2.221, 8.984], [8.987, 9.368, 12.212], [3.003, 5.303, 5.257], [2.064, 6.485, 7.42], [1.168, 1.064, 13.791], [5.603, 4.332, 13.52], [3.291, 3.37, 9.658], [4.789, 6.191, 11.934], [3.913, 1.186, 6.529], [7.875, 8.251, 11.868], [6.462, 3.41, 9.432], [6.306, 1.426, 13.202], [0.698, 6.886, 12.238], [9.46, 9.825, 6.311], [5.729, 4.268, 10.605], [7.665, 1.368, 8.142], [1.809, 9.397, 6.052], [7.801, 8.032, 10.19], [6.841, 5.403, 7.034], [6.835, 9.361, 8.061], [6.584, 8.801, 12.722], [0.442, 3.412, 10.001], [6.793, 7.977, 8.916], [0.389, 10.054, 5.527], [3.007, 0.001, 5.82], [2.82, 2.289, 11.722], [3.948, 2.685, 5.811], [2.821, 4.747, 8.977], [1.074, 7.456, 8.255], [0.328, 6.162, 5.49], [9.141, 1.09, 8.817], [9.542, 6.713, 6.368], [1.292, -0.191, 14.763], [3.537, 4.511, 7.584], [1.361, 2.633, 11.064], [8.144, 2.993, 14.638], [1.204, 4.531, 9.114], [3.166, 1.264, 7.975], [1.465, 8.93, 7.615], [9.867, 4.199, 11.005], [3.07, 7.994, 11.366], [2.218, 7.992, 5.29], [8.736, 2.015, 12.434], [8.519, 3.331, 11.542], [8.254, 5.712, 6.255], [0.834, 9.306, 10.97], [6.946, 0.243, 7.191], [10.101, 10.219, 11.466], [9.891, 8.849, 21.914], [2.887, 2.352, 20.345], [8.136, 4.756, 22.34], [8.14, 0.941, 20.825], [9.885, 2.354, 20.342], [4.638, 0.941, 20.828], [4.587, 5.143, 17.188], [8.124, 1.201, 18.642], [2.888, 7.599, 20.329], [1.139, 9.993, 22.346], [9.847, 9.175, 16.541], [8.142, 9.998, 22.346], [9.889, 5.072, 20.526], [6.39, 8.85, 21.918], [6.388, 10.326, 20.536], [1.141, 6.187, 20.808], [4.623, 3.707, 18.56], [6.552, 9.139, 16.565], [4.636, 9.997, 22.351], [1.128, 8.978, 18.375], [9.894, 7.6, 20.326], [2.89, 3.605, 21.927], [6.388, 3.608, 21.922], [8.137, 2.312, 22.298], [2.906, 2.504, 18.181], [9.887, 3.606, 21.924], [9.89, 10.326, 20.53], [8.153, 3.703, 18.299], [4.671, 10.365, 16.844], [8.036, 5.271, 16.982], [4.64, 2.31, 22.302], [2.877, 6.45, 16.692], [6.425, 7.912, 18.236], [1.139, 0.94, 20.824], [9.884, 2.548, 18.204], [1.188, 6.45, 18.684], [1.139, 7.551, 22.284], [9.893, 7.886, 18.199], [1.139, 4.75, 22.342], [1.198, 5.194, 17.117], [9.972, 3.966, 16.511], [4.681, 8.975, 18.364], [6.389, 5.073, 20.52], [8.142, 7.557, 22.28], [6.384, 2.352, 20.342], [2.891, 5.07, 20.528], [2.901, 7.864, 18.188], [8.14, 6.19, 20.806], [2.994, 1.212, 16.619], [4.64, 4.754, 22.342], [8.122, 6.49, 18.626], [2.889, 8.848, 21.916], [1.119, 3.72, 18.455], [8.161, 10.439, 16.948], [1.135, 2.307, 22.299], [4.551, 6.454, 18.721], [2.897, 9.184, 16.615], [4.859, 10.059, 14.763], [6.391, 7.603, 20.328], [9.873, 1.2, 16.73], [2.917, 3.964, 16.648], [4.639, 1.184, 18.626], [7.949, 4.518, 12.411], [9.964, 6.435, 16.77], [4.642, 7.556, 22.28], [6.22, 6.482, 16.836], [6.37, 2.555, 18.18], [2.889, 10.324, 20.533], [7.867, 5.73, 15.006], [6.375, 1.201, 16.689], [4.639, 6.189, 20.807], [1.15, 10.403, 16.869], [6.257, 10.224, 13.787], [9.81, 5.751, 12.452], [2.631, 1.485, 13.119], [3.637, 3.638, 12.144], [4.306, 2.324, 14.617], [6.247, 3.998, 16.609], [2.998, 8.946, 14.331], [9.691, 7.551, 14.771], [7.947, 0.221, 14.56], [8.184, 9.034, 18.473], [6.337, 7.454, 14.809], [10.291, 4.934, 13.861], [0.582, 2.353, 14.482], [9.945, 3.558, 14.812], [1.183, 1.189, 18.593], [7.249, 4.487, 14.038]]}, "run_times": ["melt and quench of 2 cells with the learned potential PET-MAD, 64 runs (160 atoms): 2,497 to 6,176 s each on 4 vCPUs (AMD EPYC, Intel Xeon).", "r²SCAN relaxation, 125 runs (160 atoms): 102 to 936 s each on 16 vCPUs (AMD EPYC, Intel Xeon).", "HSE06 single point, 4 runs (160 atoms): 386 to 855 s each on 16 vCPUs (AMD EPYC, Intel Xeon)."]}